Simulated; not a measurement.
{"formula": "CaRu(PO4)2", "space_group": "C2/m", "property": "altermagnetism and spin splitting", "method": {"name": "r²SCAN", "program": "dft", "known_error": "Its classing of a given order agreed with a second analysis for all 137 antiferromagnets in our tests, so it is as sure as the calculated order and structure."}, "notes": ["These values belong to the calculated collinear order, which may well not be the real one, and another order would have others.", "In the calculated order, spins are opposed in half of the Ru–Ru pairs at 4.74 Å and in all at 5.25 Å. The real crystal's pattern can be another.", "The remaining notes are on the crystal's structure and ground state.", "r²SCAN can choose the wrong magnetic order, or give one to a crystal that really has none."], "caution": "The crystal's structure or ground state is in some doubt; see the notes after the results.", "values": {"is_altermagnet": false, "largest_spin_moment_within_a_sphere_μB": 1.09}, "structure": {"cell": {"a": 7.902, "b": 5.249, "c": 7.035, "beta": 92.2}, "sites": [["Ca", "2a", 0, 0, 0], ["Ru", "2c", 0, 0, 0.5], ["P", "4i", 0.3627, 0, 0.722], ["O", "4i", 0.243, 0, 0.5436], ["O", "4i", 0.2828, 0, 0.9115], ["O", "8j", 0.0243, 0.2564, 0.2899]], "relaxed_in": "r²SCAN", "starting_structure": "a calculated one from the Open Quantum Materials Database"}, "ground_state": {"method": "r²SCAN", "program": "dft", "energy_above_hull_meV_per_atom": 17, "magnetic_order": "antiferromagnetic"}, "notes_on_the_results": {"notes": ["It isn't an altermagnet, since a translation takes one spin's atoms to the other's, which makes the two spins' bands the same at every k-point. None of the orders that were searched is one.", "The remaining notes are on the crystal's structure and ground state.", "Without a U, the gap in r²SCAN of a compound with moments on an open d shell can be several times too narrow.", "The ground state leaves out spin–orbit coupling, which is strong on Ru, and can change or remove the moments, and with them the order and any gap."]}}